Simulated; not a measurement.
{"film": "porous organosilicate glass (SiCOH) with two methyl groups to three Si", "guest": "Ag", "charge": "0", "method": "Plane-wave PAW DFT in our DFT code, at Γ, in fixed periodic cells with one added atom of the guest. Many starts were proposed by a learned potential, and r²SCAN found every structure here, with a cutoff of 330 eV, coarse grids and a held total spin. Energies are single points at those structures, with a free spin and the program's search for lower electronic states, in r²SCAN, r²SCAN+rVV10 and PBEsol at 570 eV, and in HSE06 and DD-PBE0 at 510 eV. (The cutoffs are smooth, and the program's warnings quote their upper ends, 10% higher.) Another method may prefer another site, spin or path than r²SCAN's. DD-PBE0 is PBE0 with 1/ε∞ of exact exchange, here 0.54. A full shell with a wide gap was tested for a magnetic state only in r²SCAN. There is no spin–orbit coupling, and no thermal or zero-point term. A cell's highest filled and lowest empty Kohn–Sham levels are given where they lie at the guest, shifted for its images, which can put them outside the gap.", "cells": "The film is modelled by 5 periodic cells, with no surface, which were chosen from 12 for a low energy and a wide gap. Each was built from chosen groups, with no dangling bond, by Wooten, Winer and Weaire's bond switching on our own rough springs, at a chosen 1.12 g/cm³ and around a pore about 1 nm wide, so its chemistry is assumed, and a deposited film has more defects. The learned potential PET-MAD-S 1.6 then relaxed each, with or without a brief anneal, and kept whichever of 50 or more local disturbances lowered it, and r²SCAN+rVV10 relaxed it to zero stress. This record uses 3 of them.", "check_against_measurements": "This film and charge haven't been checked. In the method's main check, which it missed, singly charged ions' barriers in SiO₂ and As₂Se₃ were about a quarter too low. Six looser comparisons were from 56% too low to 31% too high, and four disputed or doubtful measurements were missed by factors of 2 to 9.", "known_errors": "Cells' barriers scatter by a median 21% of their mean. A missed chain leaves a barrier too high, and a missed site too low. Searched twice as hard from another seed, 11 barriers under 2.8 eV moved by a mean of 7% (37% at worst). Higher ones are usually too high: 11 moved by a mean of 12% (39% at worst), mostly downwards. The RPA, at r²SCAN's structures, differed from 113 full shells' barriers by a mean of 4%, and VASP's r²SCAN from 14 barriers by 1%. In cells four times as large, 9 barriers at charge +1 moved by a mean of 1.4%, and 3 other saddles weren't found again. Real films have rarer and deeper traps, and other defects, than a few small cells do.", "film_alone": {"atoms_in_a_cell": {"Si": 27, "C": 18, "O": 45, "H": 54}, "density_g_per_cm3": 1.29, "r²SCAN_permittivity_at_Γ_as_a_median_of_three_cells": {"static": 2.59, "optical": 1.85}, "gap_at_Γ_eV": {"r²SCAN": 6.39, "r²SCAN+rVV10": 6.26, "PBEsol": 5.65, "HSE06": 7.02, "DD-PBE0": 10.24}}, "definitions": "A cell's barrier is the highest top on the lowest chain of hops found that takes the guest from its lowest site to a site at least 10 Å away, and counts from the lowest site. The search, in r²SCAN, pulled the guest from the low sites in many directions, ran elastic bands between some of them, converged the saddles that mattered, and relaxed to both sides of each. The other methods were run only at the first site and r²SCAN's one or two highest tops, so they can miss their own highest. It's that atom's own barrier, with no field and no other defect. The charge is the whole cell's, and the barrier has no correction for its images. The film's strain energy is that of its atoms as they stand, with the guest taken away, over the untouched film. Its lasting change compares the last site with the first, each emptied and relaxed. Two of the film's atoms count as bonded up to 0.33 Å over their covalent radii's sum, unless both are Si, Ge, B or P and they share two or more N, O or C neighbours. A bond is listed as broken or made only if their distance also changes by over 0.5 Å, and a metal's contacts with metals, Si or Ge aren't listed.", "this_charge's_mean_energy_over_the_stablest_at_mid-gap_eV": {"r²SCAN": 0.46, "HSE06": 0.7}, "mean_barrier_eV": {"r²SCAN": 0.12, "r²SCAN+rVV10": 0.18, "PBEsol": 0.08, "HSE06": 0.04, "DD-PBE0": 0.04}, "methods_spread_percent_of_r²SCAN's": 117, "methods_agree_on_the_cells'_order": true, "rates": {"about": "log₁₀ of the rate a second of such a move, from each method's mean barrier, with an assumed prefactor of 10¹³ a second, no field, and the film and the charge unchanged. An error of 0.2 eV is 1.5 powers of ten at 400 °C.", "100 °C": {"r²SCAN": 11.4, "r²SCAN+rVV10": 10.6, "PBEsol": 11.9, "HSE06": 12.5, "DD-PBE0": 12.5, "r²SCAN's_slowest_and_fastest_cells": [10.8, 11.8]}, "400 °C": {"r²SCAN": 12.1, "r²SCAN+rVV10": 11.7, "PBEsol": 12.4, "HSE06": 12.7, "DD-PBE0": 12.7, "r²SCAN's_slowest_and_fastest_cells": [11.8, 12.4]}}, "by_cell": {"cell 1": {"search": "145 pulls and 11 bands met 43 sites and 12 converged saddles, in 5,839 force calls, of which the last 3,588 gained little or nothing.", "barrier_eV": {"r²SCAN": 0.16, "r²SCAN+rVV10": 0.22, "PBEsol": 0.07, "HSE06": 0.07, "DD-PBE0": 0.08}, "r²SCAN": {"lowest_site": {"film's_bonds_changed": "none", "neighbours_Å": "none (the nearest is O at 2.85)", "guest's_Bader_charge_e": 0.06, "cell's_moment_μB": 1.0, "guest's_Hirshfeld_moment_μB": 0.73, "highest_filled_level": {"over_the_film's_valence_edge_eV": 3.52, "share_on_the_guest": 0.66}, "lowest_empty_level": {"over_the_film's_valence_edge_eV": 4.71, "share_on_the_guest": 0.61}, "film's_strain_energy_eV": 0.01, "atoms_within_3.6_Å_of_the_guest_xyz": "O 1.84 -2.11 -0.51; O 2.91 -0.10 0.68; H -0.88 -0.41 2.97; H -1.12 -2.68 -1.23; H -0.69 3.03 -0.68; H -1.74 0.95 -2.51; O 2.02 1.56 2.46"}, "highest_top": {"distance_from_the_lowest_site_Å": 6.2, "film's_bonds_changed_since_then": "none", "neighbours_Å": "none (the nearest is H at 2.48)", "guest's_Bader_charge_e": 0.07, "cell's_moment_μB": 1.0, "guest's_Hirshfeld_moment_μB": 0.72, "highest_filled_level": {"over_the_film's_valence_edge_eV": 2.92, "share_on_the_guest": 0.61}, "lowest_empty_level": {"over_the_film's_valence_edge_eV": 4.05, "share_on_the_guest": 0.58}, "film's_strain_energy_eV": 0.04, "atoms_within_3.6_Å_of_the_guest_xyz": "H 1.97 -1.48 -0.29; H -2.14 1.47 0.00; H -0.64 2.05 1.68; H 2.38 0.71 1.55; H -2.91 0.84 -1.47; H 1.66 1.69 -2.45; C -3.10 1.36 -0.53; H -1.58 -3.04 0.58; C 2.73 -2.25 -0.09"}, "hops": [{"top_eV": 0.11, "top_is": "a site with next to no barrier beside it", "neighbours_at_the_top_Å": "none (the nearest is H at 2.97)", "next_site_eV": 0.05, "neighbours_there_Å": "none (the nearest is H at 2.67)", "guest_moves_Å": 6.3, "film's_largest_move_Å": 0.3, "lesser_sites_passed": 1}, {"top_eV": 0.16, "neighbours_at_the_top_Å": "none (the nearest is H at 2.48)", "next_site_eV": 0.02, "neighbours_there_Å": "none (the nearest is H at 2.78)", "guest_moves_Å": 7.4, "film's_largest_move_Å": 0.3, "lesser_sites_passed": 2}, {"top_eV": 0.06, "top_is": "a site with next to no barrier beside it", "neighbours_at_the_top_Å": "none (the nearest is O at 2.74)", "next_site_eV": 0.06, "neighbours_there_Å": "none (the nearest is O at 2.74)", "guest_moves_Å": 3.5, "film's_largest_move_Å": 0.1}], "film's_bonds_changed_at_the_end": "none", "lasting_change_in_the_film_eV": 0.0}}, "cell 2": {"search": "41 pulls and 7 bands met 27 sites and 2 converged saddles, in 1,697 force calls, until nothing was left to try.", "barrier_eV": {"r²SCAN": 0.12, "r²SCAN+rVV10": 0.18, "PBEsol": 0.11, "HSE06": 0.09, "DD-PBE0": 0.08}, "r²SCAN": {"lowest_site": {"film's_bonds_changed": "none", "neighbours_Å": "none (the nearest is O at 2.85)", "guest's_Bader_charge_e": 0.07, "cell's_moment_μB": 1.0, "guest's_Hirshfeld_moment_μB": 0.71, "highest_filled_level": {"over_the_film's_valence_edge_eV": 3.36, "share_on_the_guest": 0.64}, "lowest_empty_level": {"over_the_film's_valence_edge_eV": 4.53, "share_on_the_guest": 0.6}, "film's_strain_energy_eV": 0.01, "atoms_within_3.6_Å_of_the_guest_xyz": "O -1.00 -1.61 2.13; H 2.64 -0.11 -1.14; H 0.89 -1.80 -2.07; O 2.23 0.96 1.63; H 0.63 3.28 0.29; H 1.82 2.71 -0.89; O 1.41 -1.08 3.04; H -3.27 0.92 -1.12"}, "highest_top": {"distance_from_the_lowest_site_Å": 12.8, "film's_bonds_changed_since_then": "none", "neighbours_Å": "none (the nearest is H at 2.78)", "guest's_Bader_charge_e": 0.05, "cell's_moment_μB": 1.0, "guest's_Hirshfeld_moment_μB": 0.78, "highest_filled_level": {"over_the_film's_valence_edge_eV": 2.77, "share_on_the_guest": 0.69}, "lowest_empty_level": {"over_the_film's_valence_edge_eV": 3.99, "share_on_the_guest": 0.65}, "film's_strain_energy_eV": 0.0, "atoms_within_3.6_Å_of_the_guest_xyz": "H 1.87 0.76 -1.92; H -2.31 1.65 -0.45; H 1.55 2.26 -1.03; H 1.15 -1.64 2.48; C 2.29 1.73 -1.64; H -0.06 -0.20 -3.43; H -0.74 -3.20 1.41"}, "hops": [{"top_eV": 0.12, "neighbours_at_the_top_Å": "none (the nearest is H at 2.83)", "next_site_eV": 0.05, "neighbours_there_Å": "none (the nearest is O at 2.76)", "guest_moves_Å": 6.6, "film's_largest_move_Å": 0.1, "lesser_sites_passed": 3}, {"top_eV": 0.11, "neighbours_at_the_top_Å": "none (the nearest is O at 3.03)", "next_site_eV": 0.05, "neighbours_there_Å": "none (the nearest is H at 2.74)", "guest_moves_Å": 3.9, "film's_largest_move_Å": 0.0}, {"top_eV": 0.12, "top_is": "a site with next to no barrier beside it", "neighbours_at_the_top_Å": "none (the nearest is H at 2.78)", "next_site_eV": 0.12, "neighbours_there_Å": "none (the nearest is H at 2.78)", "guest_moves_Å": 6.9, "film's_largest_move_Å": 0.1}], "film's_bonds_changed_at_the_end": "none", "lasting_change_in_the_film_eV": 0.0}}, "cell 3": {"search": "58 pulls and 7 bands met 35 sites and 4 converged saddles, in 2,078 force calls, until nothing was left to try.", "barrier_eV": {"r²SCAN": 0.09, "r²SCAN+rVV10": 0.15, "PBEsol": 0.07, "HSE06": -0.04, "DD-PBE0": -0.05}, "r²SCAN": {"lowest_site": {"film's_bonds_changed": "none", "neighbours_Å": "none (the nearest is O at 2.99)", "guest's_Bader_charge_e": 0.07, "cell's_moment_μB": 1.0, "guest's_Hirshfeld_moment_μB": 0.73, "highest_filled_level": {"over_the_film's_valence_edge_eV": 3.45, "share_on_the_guest": 0.66}, "lowest_empty_level": {"over_the_film's_valence_edge_eV": 4.63, "share_on_the_guest": 0.62}, "film's_strain_energy_eV": 0.01, "atoms_within_3.6_Å_of_the_guest_xyz": "O -2.48 -1.08 1.27; O -1.97 2.21 -0.51; H 2.59 -1.37 -0.85; H 0.44 1.91 -2.44; H 0.64 -2.23 -2.15; H -1.12 -2.29 -2.00; H 1.65 -1.70 2.35; O -2.40 1.49 1.97; O -3.12 -0.95 -1.29; C -0.22 -2.90 -2.08"}, "highest_top": {"distance_from_the_lowest_site_Å": 9.0, "film's_bonds_changed_since_then": "none", "neighbours_Å": "none (the nearest is O at 2.97)", "guest's_Bader_charge_e": 0.04, "cell's_moment_μB": 1.0, "guest's_Hirshfeld_moment_μB": 0.83, "highest_filled_level": {"over_the_film's_valence_edge_eV": 3.16, "share_on_the_guest": 0.79}, "lowest_empty_level": {"over_the_film's_valence_edge_eV": 4.44, "share_on_the_guest": 0.74}, "film's_strain_energy_eV": 0.0, "atoms_within_3.6_Å_of_the_guest_xyz": "O -1.18 1.86 1.99; H -0.42 -3.18 -0.39; O 0.32 0.23 3.44; Si -1.18 0.76 3.18; O -2.16 -0.46 2.77"}, "hops": [{"top_eV": 0.08, "neighbours_at_the_top_Å": "none (the nearest is O at 2.79)", "next_site_eV": 0.04, "neighbours_there_Å": "none (the nearest is O at 2.80)", "guest_moves_Å": 4.6, "film's_largest_move_Å": 0.1, "lesser_sites_passed": 2}, {"top_eV": 0.09, "top_is": "a site with next to no barrier beside it", "neighbours_at_the_top_Å": "none (the nearest is O at 2.97)", "next_site_eV": 0.05, "neighbours_there_Å": "none (the nearest is O at 2.89)", "guest_moves_Å": 7.6, "film's_largest_move_Å": 0.1, "lesser_sites_passed": 2}], "film's_bonds_changed_at_the_end": "none", "lasting_change_in_the_film_eV": 0.0}}}, "run_times": ["further relaxations at one charge, in r²SCAN at the searches' cutoff, in our DFT code, 3 runs (145 atoms): 89 to 94 s each on one H100.", "a stretch of the search for hops, in r²SCAN at the searches' cutoff, in our DFT code, 3 runs (145 atoms): 386 to 1,187 s each on one H100.", "single points in r²SCAN, with the search for lower states, in our DFT code, 6 runs (144 to 145 atoms): 183 to 664 s each on 8 vCPUs (AMD EPYC 9755).", "single points in r²SCAN, then r²SCAN+rVV10, then PBEsol, with the search for lower states, in our DFT code, 9 runs (145 atoms): 200 to 342 s each on 8 vCPUs (AMD EPYC 9755).", "single points in HSE06, then DD-PBE0, with the search for lower states, in our DFT code, 9 runs (145 atoms): 28 to 40 s each on one H100.", "relaxations of the film with the guest taken out, in r²SCAN at the searches' cutoff, in our DFT code, 3 runs (144 atoms): 97 to 102 s each on 4 vCPUs (AMD EPYC 9755)."]}